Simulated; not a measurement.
{"material": "amorphous SiO₂/largely crystalline HfO₂ with an oxide layer of 75% Po and 25% La", "family": "dipole layers between amorphous silica and largely crystalline hafnia", "design": {"dopant": "La", "codopant": "Po", "share": 75}, "added_cations_1e14_per_cm2": {"La": 1.81, "Po": 5.44}, "method": "Learned potentials made this structure. NEP89 quenched the two films, and PET-MAD relaxed them, and then, with every mass set to 25 u, melted the middle of the stack at 5000 K, held it at 3200 K for 4.5 ps, cooled it to 1400 K in 9 ps and then to 100 K, and relaxed it. r²SCAN at 500 eV (PAW, Γ point, dipole correction) then relaxed it for up to 12 steps, towards 0.12 eV/Å. Atoms tagged 0 stayed where the potentials put them, and those tagged 2 moved as one body. The undoped stacks' and crystalline oxides' values were calculated beforehand in the DFT code, with the same PAW files. A threshold shift is the vacuum step of a blank, which is the same stack with a layer of HfO₂, less this stack's.", "check_against_measurements": "This method missed its check: for six elements, differences between mean shifts were 0.32 V off, where 0.25 was allowed and predicting no change gives 0.44. That supports a large change's direction, and not its size. The other quantities are unchecked. No measured shift was compared for Po.", "limits": "There is no silicon channel, gate metal or fixed charge, and the layer was put at the interface by hand. The potentials have no explicit long-range electrostatics. PET-MAD's energies favour large dipoles more than r²SCAN's do, so it probably exaggerates differences between layers. The slab's free faces can set its gap. The melt's height is fixed by an assumed volume for each oxide, which the added thickness mostly repeats.", "note": "This is one small glass. Its step scatters from glass to glass by 0.6 to 1.2 V, depending on the layer, so only the mean of many is a prediction. A state's shares are as the DFT code divides it among the atoms, and another division would give other shares.", "zero_of_the_shifts": "The blank only adds HfO₂ to HfO₂, which should shift nothing, yet its vacuum step lies 0.26 ± 0.05 V from that of the stack with no layer, for an unknown cause. So the zero of these shifts is unsure by about that much, and those from the blank were mostly more negative than the measured ones.", "threshold_shift_of_all_cells_V": {"mean": -0.697, "standard_error": 0.066, "cells": 127, "mean_from_the_stack_with_no_layer": -0.438}, "r2SCAN": {"vacuum_step_hafnia_less_silica_eV": -1.042, "slab_gap_eV": 3.371, "highest_filled_state_shares": {"Si": 0.0, "O": 0.95, "Hf": 0.05, "Po": 0.0, "La": 0.0}, "lowest_empty_state_shares": {"Si": 0.02, "O": 0.48, "Hf": 0.05, "Po": 0.44, "La": 0.01}, "threshold_shift_V": 0.191, "largest_force_left_eV_per_angstrom": 0.184, "dopants": {"La": {"effective_coordination_number": 4.61, "oxygen_bond_angstrom": 2.4, "share_of_its_oxygens_on_Si": 0.5, "share_of_its_oxygens_on_Hf": 0.3}, "Po": {"effective_coordination_number": 4.03, "oxygen_bond_angstrom": 2.104, "share_of_its_oxygens_on_Si": 0.48, "share_of_its_oxygens_on_Hf": 0.43}}, "Si_O_Si_bridges": 41, "oxygens_on_one_Si": 14, "O_O_bonds": 0}, "structure_from_the_learned_potentials": {"cell_angstrom": [10.5, 10.5, 29.0], "elements": "Si O Si O O O O O O Si O O O O Si Si O Si O Si O O O O Si O Si Si O O Si O O Si Si Si O O O Si O Si O O O Si Si Si Si O O O O O O O O O O O Si Si O O Si O O Si O O O O O O O Hf Hf O O Hf O O O Hf O O Hf O Hf O O Hf O Hf O O Hf Hf O O Hf O O Hf O O O O Hf Hf Hf O O O O O Hf O Hf O O O O O O O O Hf Hf O O O Hf Hf Hf O O O O O O Hf Hf O O Po O Po O O Po O O O Po O O O La O O O O Po O Po La", "tags": "00010100001101010001111001111001111101100101001000011001000111011110001111212111112121212121211111221211212122221112212222211211122122121222122211111111111111111111111", "positions_angstrom": [[9.522, 5.212, 6.264], [1.116, 10.161, 7.475], [8.882, 2.516, 6.257], [4.588, 7.285, 12.485], [2.77, 6.05, 5.432], [3.537, 8.474, 17.845], [8.828, 3.955, 5.48], [6.67, 3.954, 8.83], [2.35, 8.626, 5.55], [1.227, 9.735, 5.885], [1.942, 5.708, 9.618], [9.161, 1.443, 17.596], [7.623, 1.512, 5.99], [4.227, 8.156, 9.962], [9.323, 7.994, 6.204], [3.152, 4.814, 9.025], [2.025, 3.406, 5.169], [4.542, 7.228, 8.715], [2.175, 1.933, 7.22], [3.612, 2.03, 10.476], [7.93, 1.646, 9.892], [0.146, 1.395, 8.988], [0.39, 4.764, 11.533], [5.944, 7.46, 7.896], [6.15, 8.318, 6.516], [9.382, 2.641, 12.22], [1.004, 6.155, 10.85], [9.518, 8.149, 9.3], [2.829, 0.915, 9.52], [8.635, 5.38, 7.632], [1.447, 2.0, 5.763], [8.026, 8.12, 10.01], [5.282, 2.108, 10.487], [7.623, 8.818, 11.463], [7.631, 5.149, 14.049], [9.383, 4.137, 11.634], [1.71, 0.561, 5.042], [3.177, 3.463, 9.885], [3.483, 9.673, 11.871], [3.375, 7.465, 6.0], [9.518, 6.581, 5.422], [4.893, 0.417, 14.923], [7.717, 8.217, 6.096], [4.5, 5.684, 9.209], [3.365, 7.484, 7.625], [2.111, 4.739, 6.145], [4.891, 6.442, 13.82], [8.258, 4.146, 8.607], [6.875, 0.624, 7.156], [3.033, 4.495, 7.441], [9.944, 7.774, 7.71], [4.497, 1.825, 15.57], [5.464, 9.95, 16.143], [5.924, 9.937, 6.608], [8.842, 2.826, 7.855], [9.875, 9.709, 9.634], [4.935, 7.755, 5.545], [0.576, 4.932, 6.644], [10.242, 9.147, 5.516], [8.44, 0.565, 14.365], [9.162, 0.622, 9.148], [6.479, 2.361, 9.405], [5.98, 1.523, 8.149], [10.343, 7.093, 10.201], [4.558, 8.564, 11.491], [8.854, 4.322, 10.101], [8.328, 10.313, 11.695], [1.67, 0.915, 8.372], [10.326, 1.927, 5.885], [8.086, 10.448, 8.002], [1.756, 1.788, 14.589], [7.783, 3.762, 14.849], [6.695, 0.572, 18.402], [3.548, 5.698, 14.32], [1.561, 4.543, 23.954], [5.045, 9.928, 18.316], [8.567, 5.988, 22.423], [5.19, 8.51, 19.744], [6.855, 8.492, 17.671], [10.164, 4.871, 19.931], [1.516, 6.939, 12.141], [10.394, 5.105, 17.954], [6.81, 2.152, 21.948], [10.449, 1.74, 19.373], [1.555, 2.099, 23.891], [1.301, 6.307, 20.257], [3.31, 3.395, 23.53], [3.553, 3.248, 18.125], [6.811, 3.402, 23.534], [1.663, 1.093, 20.325], [5.064, 9.793, 23.95], [3.387, 2.019, 19.811], [10.308, 7.395, 21.933], [3.357, 7.413, 19.742], [5.078, 6.087, 20.291], [5.05, 3.353, 20.247], [0.254, 8.335, 19.872], [2.71, 1.806, 16.523], [6.814, 10.122, 22.137], [8.567, 9.8, 23.948], [6.788, 2.09, 19.786], [3.314, 4.866, 22.138], [6.684, 5.826, 18.224], [6.904, 7.242, 19.634], [10.311, 10.121, 22.126], [3.282, 5.785, 18.389], [3.309, 2.145, 21.942], [0.73, 7.8, 17.939], [5.065, 0.736, 22.428], [10.314, 8.649, 23.516], [1.562, 0.733, 22.415], [10.303, 2.149, 21.936], [10.385, 10.177, 19.092], [3.444, 10.162, 14.547], [8.538, 6.0, 20.336], [8.563, 2.107, 23.9], [5.065, 5.984, 22.427], [8.97, 3.312, 19.547], [3.316, 8.647, 23.52], [6.825, 7.4, 21.941], [3.318, 7.393, 21.938], [3.316, 10.118, 22.13], [5.058, 4.545, 23.958], [8.106, 6.361, 15.095], [2.072, 8.851, 20.171], [1.564, 7.352, 23.886], [5.04, 0.821, 20.248], [1.81, 4.424, 17.907], [8.449, 10.071, 18.398], [8.574, 7.356, 23.898], [6.814, 4.872, 22.144], [0.507, 9.413, 14.525], [8.562, 0.74, 22.422], [1.564, 5.979, 22.419], [5.069, 4.65, 18.761], [5.057, 2.102, 23.904], [8.477, 0.905, 20.25], [5.07, 7.353, 23.896], [8.564, 4.55, 23.955], [10.313, 4.866, 22.134], [0.599, 5.571, 14.74], [6.82, 8.65, 23.526], [10.31, 3.396, 23.526], [1.565, 9.793, 23.941], [1.309, 3.626, 19.786], [2.002, 4.377, 14.039], [3.588, 0.762, 18.129], [10.104, 0.567, 15.673], [3.117, 1.907, 12.014], [1.563, 10.46, 16.762], [2.166, 0.302, 13.042], [6.054, 9.155, 11.412], [6.099, 5.399, 13.546], [8.078, 7.943, 12.722], [6.995, 8.423, 15.568], [6.498, 3.25, 18.155], [9.065, 9.488, 16.508], [5.885, 0.366, 13.682], [10.162, 7.39, 13.52], [8.551, 8.47, 19.658], [2.377, 3.898, 15.989], [5.269, 7.386, 15.111], [8.603, 5.139, 12.701], [1.959, 8.497, 16.511], [1.084, 2.392, 17.666], [7.601, 1.4, 12.774], [8.293, 4.129, 17.086]]}, "structure_after_r2SCAN": {"cell_angstrom": [10.5, 10.5, 29.0], "elements": "Si O Si O O O O O O Si O O O O Si Si O Si O Si O O O O Si O Si Si O O Si O O Si Si Si O O O Si O Si O O O Si Si Si Si O O O O O O O O O O O Si Si O O Si O O Si O O O O O O O Hf Hf O O Hf O O O Hf O O Hf O Hf O O Hf O Hf O O Hf Hf O O Hf O O Hf O O O O Hf Hf Hf O O O O O Hf O Hf O O O O O O O O Hf Hf O O O Hf Hf Hf O O O O O O Hf Hf O O Po O Po O O Po O O O Po O O O La O O O O Po O Po La", "tags": "00010100001101010001111001111001111101100101001000011001000111011110001111212111112121212121211111221211212122221112212222211211122122121222122211111111111111111111111", "positions_angstrom": [[9.522, 5.212, 6.264], [1.116, 10.161, 7.475], [8.882, 2.516, 6.257], [4.63, 7.254, 12.381], [2.77, 6.05, 5.432], [3.961, 8.123, 17.605], [8.828, 3.955, 5.48], [6.67, 3.954, 8.83], [2.35, 8.626, 5.55], [1.227, 9.735, 5.885], [2.017, 5.728, 9.583], [9.56, 0.906, 17.356], [7.623, 1.512, 5.99], [4.285, 8.202, 9.926], [9.323, 7.994, 6.204], [3.202, 4.804, 9.013], [2.025, 3.406, 5.169], [4.542, 7.228, 8.715], [2.175, 1.933, 7.22], [3.635, 2.021, 10.468], [7.941, 1.636, 9.895], [0.153, 1.414, 8.981], [0.487, 4.853, 11.51], [5.944, 7.46, 7.896], [6.15, 8.318, 6.516], [9.587, 2.654, 12.107], [1.123, 6.225, 10.812], [9.581, 8.159, 9.297], [2.834, 0.906, 9.515], [8.635, 5.38, 7.632], [1.447, 2.0, 5.763], [8.152, 8.071, 10.103], [5.302, 2.1, 10.492], [7.796, 8.824, 11.54], [7.609, 5.005, 13.799], [9.522, 4.144, 11.536], [1.71, 0.561, 5.042], [3.218, 3.456, 9.867], [3.757, 9.756, 11.824], [3.375, 7.465, 6.0], [9.518, 6.581, 5.422], [5.208, 0.297, 14.779], [7.717, 8.217, 6.096], [4.542, 5.686, 9.208], [3.365, 7.484, 7.625], [2.111, 4.739, 6.145], [4.882, 6.308, 13.653], [8.258, 4.146, 8.607], [6.875, 0.624, 7.156], [3.033, 4.495, 7.441], [9.944, 7.774, 7.71], [4.842, 1.742, 15.362], [5.716, 9.746, 15.957], [5.924, 9.937, 6.608], [8.842, 2.826, 7.855], [9.902, 9.728, 9.583], [4.935, 7.755, 5.545], [0.576, 4.932, 6.644], [10.242, 9.147, 5.516], [8.849, 0.915, 14.378], [9.168, 0.632, 9.133], [6.49, 2.352, 9.407], [5.98, 1.523, 8.149], [10.47, 7.14, 10.156], [4.717, 8.555, 11.436], [8.95, 4.319, 10.036], [8.505, 10.308, 11.732], [1.67, 0.915, 8.372], [10.326, 1.927, 5.885], [8.086, 10.448, 8.002], [1.856, 1.605, 14.45], [7.76, 3.547, 14.453], [7.122, 0.171, 18.116], [3.517, 5.572, 14.081], [1.968, 4.006, 23.611], [5.432, 9.576, 18.137], [8.973, 5.451, 22.081], [5.59, 8.058, 19.519], [7.125, 8.13, 17.425], [10.439, 4.26, 19.638], [1.65, 7.027, 12.079], [10.667, 4.568, 17.678], [7.216, 1.615, 21.605], [10.856, 1.161, 19.097], [1.961, 1.562, 23.548], [1.635, 5.703, 19.796], [3.717, 2.858, 23.187], [3.854, 2.885, 17.889], [7.218, 2.865, 23.191], [2.088, 0.541, 19.978], [5.471, 9.256, 23.607], [3.773, 1.57, 19.51], [10.715, 6.858, 21.59], [3.819, 6.982, 19.442], [5.506, 5.584, 19.958], [5.515, 2.863, 19.888], [0.634, 7.714, 19.467], [3.024, 1.468, 16.28], [7.221, 9.585, 21.794], [8.974, 9.263, 23.605], [7.296, 1.7, 19.438], [3.721, 4.329, 21.795], [7.053, 5.418, 17.852], [7.274, 6.773, 19.33], [10.718, 9.584, 21.784], [3.74, 5.422, 18.06], [3.716, 1.608, 21.6], [1.203, 7.26, 17.484], [5.471, 0.199, 22.085], [10.721, 8.112, 23.173], [1.969, 0.196, 22.073], [10.71, 1.612, 21.594], [10.778, 9.595, 18.714], [3.679, 10.178, 14.448], [8.893, 5.476, 19.996], [8.969, 1.57, 23.557], [5.471, 5.447, 22.084], [9.222, 2.739, 19.288], [3.722, 8.11, 23.178], [7.231, 6.863, 21.599], [3.724, 6.856, 21.595], [3.723, 9.581, 21.787], [5.465, 4.008, 23.615], [8.107, 6.093, 14.951], [2.401, 8.28, 19.875], [1.97, 6.815, 23.543], [5.393, 0.318, 19.925], [2.171, 4.132, 17.783], [8.804, 9.549, 18.1], [8.981, 6.819, 23.556], [7.22, 4.336, 21.802], [0.929, 9.127, 14.168], [8.969, 0.203, 22.079], [1.97, 5.442, 22.077], [5.469, 4.181, 18.418], [5.464, 1.565, 23.561], [8.904, 0.338, 19.926], [5.476, 6.816, 23.554], [8.97, 4.013, 23.612], [10.72, 4.33, 21.791], [0.61, 5.114, 14.545], [7.226, 8.113, 23.183], [10.716, 2.859, 23.183], [1.972, 9.256, 23.598], [1.637, 3.089, 19.534], [2.135, 4.037, 13.929], [3.98, 0.404, 17.809], [10.454, 0.181, 15.54], [3.122, 1.898, 11.992], [1.929, 10.039, 16.528], [2.29, 0.131, 12.928], [6.222, 9.087, 11.4], [6.094, 5.286, 13.297], [8.219, 7.978, 12.852], [7.129, 8.158, 15.305], [6.91, 2.836, 17.772], [9.301, 9.018, 16.1], [6.281, 0.17, 13.612], [10.346, 7.132, 13.538], [8.947, 7.931, 19.321], [2.647, 3.653, 15.828], [5.324, 7.196, 14.957], [8.623, 5.13, 12.51], [2.48, 8.135, 16.224], [1.412, 1.955, 17.402], [7.842, 1.458, 12.782], [8.572, 3.882, 16.662]]}, "run_times": ["melt and quench of 2 cells with the learned potential PET-MAD, 64 runs (167 atoms): 2,121 to 5,614 s each on 4 vCPUs (AMD EPYC, Intel Xeon).", "r²SCAN relaxation, 128 runs (167 atoms): 525 to 2,650 s each on 16 vCPUs (AMD EPYC, Intel Xeon).", "HSE06 single point, 4 runs (167 atoms): 605 to 1,013 s each on 16 vCPUs (AMD EPYC)."]}